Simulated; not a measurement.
{"formula": "Ca3Au8Al3", "space_group": "C2/m", "property": "electric field gradients and quadrupole couplings", "method": {"name": "r²SCAN", "program": "dft", "known_error": "These runs use's own PAW data, which differ from the ground state's."}, "notes": ["The gradients are for atoms at rest. Vzz is the tensor's principal value of largest size. A coupling is the size of eQVzz/h, for the isotope's tabulated quadrupole moment Q (Stone, IAEA, INDC(NDS)-0833, 2021). A site's number counts its element's sites in the structure's order.", "Spin–orbit coupling is left out, which can move the gradients at and beside Au. In our tests it moved some heavy elements' by next to nothing, and Bi's in Bi₂Se₃ by over half."], "values": {"sites": {"Ca1": {"Vzz_1e21_V_per_m2": -2.08, "asymmetry": 0.21, "isotope": "43Ca", "quadrupole_coupling_size_MHz": 2.06, "highest_NQR_line_MHz": 0.439}, "Ca2": {"Vzz_1e21_V_per_m2": 1.08, "asymmetry": 0.11, "isotope": "43Ca", "quadrupole_coupling_size_MHz": 1.07, "highest_NQR_line_MHz": 0.228}, "Au1": {"Vzz_1e21_V_per_m2": 22.7, "asymmetry": 0.48, "Vzz_axis": "at 83° to its shortest bond (to Al)", "isotope": "197Au", "quadrupole_coupling_size_MHz": 300, "highest_NQR_line_MHz": 156}, "Au2": {"Vzz_1e21_V_per_m2": 22.9, "asymmetry": 0.59, "Vzz_axis": "at 60° to its shortest bond (to Al)", "isotope": "197Au", "quadrupole_coupling_size_MHz": 303, "highest_NQR_line_MHz": 160}, "Au3": {"Vzz_1e21_V_per_m2": 24.4, "asymmetry": 0.6, "Vzz_axis": "at 79° to its shortest bond (to Al)", "isotope": "197Au", "quadrupole_coupling_size_MHz": 322, "highest_NQR_line_MHz": 170}, "Au4": {"Vzz_1e21_V_per_m2": 12.4, "asymmetry": 0.13, "Vzz_axis": "along c", "isotope": "197Au", "quadrupole_coupling_size_MHz": 164, "highest_NQR_line_MHz": 82.5}, "Al1": {"Vzz_1e21_V_per_m2": -0.62, "asymmetry": 0.58, "isotope": "27Al", "quadrupole_coupling_size_MHz": 2.19, "highest_NQR_line_MHz": 0.621}, "Al2": {"Vzz_1e21_V_per_m2": -1.43, "asymmetry": 0.32, "isotope": "27Al", "quadrupole_coupling_size_MHz": 5.06, "highest_NQR_line_MHz": 1.49}}}, "structure": {"cell": {"a": 16.345, "b": 4.532, "c": 8.973, "beta": 122.06}, "sites": [["Ca", "2a", 0, 0, 0], ["Ca", "4i", 0.2938, 0, 0.3334], ["Au", "4i", 0.1194, 0, 0.3988], ["Au", "4i", 0.1387, 0, 0.8398], ["Au", "4i", 0.3507, 0, 0.749], ["Au", "4i", 0.4877, 0, 0.3179], ["Al", "2c", 0, 0, 0.5], ["Al", "4i", 0.324, 0, 0.9969]], "relaxed_in": "r²SCAN", "starting_structure": "a calculated one from the Alexandria database"}, "ground_state": {"method": "r²SCAN", "program": "dft", "energy_above_hull_meV_per_atom": 3, "magnetic_order": "none"}, "notes_on_the_results": {"notes": ["By Löwdin's projections in the DFT code, Au1's d orbitals hold 9.69 electrons, and dxy + dx²−y² − (dxz + dyz)/2 − dz² is −0.04, with z along the axis of Vzz; Au2's d orbitals hold 9.62 electrons, and dxy + dx²−y² − (dxz + dyz)/2 − dz² is −0.06, with z along the axis of Vzz; Au3's d orbitals hold 9.68 electrons, and dxy + dx²−y² − (dxz + dyz)/2 − dz² is −0.05, with z along the axis of Vzz. These counts move charge from anions to cations, so they compare only between sites with like neighbours, and to about 0.03 electron. A positive imbalance makes Vzz more positive, but uneven p orbitals, which aren't counted, often outweigh it.", "The gradient at Au1, Au2, Au3 and Au4 is less sure than the known error says. Those of linear gold(I) were 11 to 38% too small, and those of square-planar gold(III) up to 1.9 mm/s off, most of all where the measured one is near zero.", "At Ca1, Ca2, Al1 and Al2, a coarser mesh of k-points may change the gradient by up to a quarter, or by 0.04 × 10²¹ V/m² where it is small."]}, "run_times": {"this_property": ["r²SCAN single point with electric field gradients (14 atoms, 675 k-points): 72 s on 16 vCPUs (Intel Xeon).", "r²SCAN single point with electric field gradients on a coarser k-mesh as a check (14 atoms, 324 k-points): 3.2 min on 4 vCPUs (Intel Xeon).", "r²SCAN single point (14 atoms, 324 k-points): 24 s on 16 vCPUs (AMD EPYC).", "Together these used 38 vCPU-minutes."]}}